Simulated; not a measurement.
{"formula": "CaRh2In2", "space_group": "P4/mbm", "property": "optical response and colour of a metal", "method": {"name": "r²SCAN", "program": "dft", "known_error": "In our tests on 21 metals, its reflectance near 633 nm missed the measured one by 4 percentage points in the median, but by 19 to 28 in copper, TiN and AuAl₂, and in an earlier test by 38 in VN."}, "notes": ["The spectrum is that of independent particles, without local fields or spin–orbit coupling. The free electrons' damping isn't calculated, but taken as 0.1 eV. The transitions between bands are smeared by 0.1 eV, and their lifetimes, which would smooth peaks and dips, are left out.", "A reflectance is a flat surface's at normal incidence, and the colour is that of its mirror reflection in daylight. They and ε are means over polarisations. The film is free-standing and has that mean ε, and the sunlight is AM1.5G. The sphere is far smaller than the wavelength, and a value for a range is a mean over photon energy.", "The lowest plasmon is taken as the first energy at which ε₁ rises through zero with an ε₂ under 2, or under 5 if that zero is sharp. The strongest peak of energy loss can lie far higher. Over 8 eV ε₁ often grazes zero, so the plasmon can be many eV wide, and another zero could have counted. Its energy hasn't been tested against measurement."], "values": {"unscreened_plasma_energy_of_free_electrons_eV": 4.18, "polarisation_of_plasmon_and_onset": "none, as they are those of the mean ε", "lowest_plasmon_eV": 11.83, "interband_onset_eV": null, "reflectance_percent": {"450 nm": 42, "550 nm": 45, "633 nm": 51, "650 nm": 52}, "permittivity_at_633_nm": {"ε1": -1.0, "ε2": 14}, "interband_ε2": {"0.5 eV": 30, "0.75 eV": 21, "1 eV": 16, "1.25 eV": 21, "1.5 eV": 24, "2 eV": 13, "3 eV": 11, "5 eV": 7.5}, "plasmonic_quality_−ε1/ε2_at_633_nm": 0.07, "colour_CIELAB": {"L*": 74, "a*": 1, "b*": 5, "C*": 5}, "sunlight_absorbed_by_an_opaque_piece_percent": 48, "daylight_through_a_10_nm_film_percent": 34, "width_of_hyperbolic_range_eV": 0.0, "absorption_of_a_small_sphere_in_water_um2_per_um3": {"400 to 700 nm": 18, "700 to 1350 nm": 6.1}, "mean_interband_ε2_from_800_to_2500_nm": 22}, "structure": {"cell": {"a": 7.759, "c": 3.157}, "sites": [["Ca", "2a", 0, 0, 0], ["Rh", "4g", 0.149, 0.649, 0], ["In", "4h", 0.3538, 0.8538, 0.5]], "relaxed_in": "r²SCAN", "starting_structure": "a calculated one from the Alexandria database"}, "ground_state": {"method": "r²SCAN", "program": "dft", "energy_above_hull_meV_per_atom": 12, "magnetic_order": "none"}, "notes_on_the_results": {"notes": ["The mean ε₁ first rises through zero at 1.02 eV, but with an ε₂ of 17 that is too damped to count as a plasmon. The lowest zero that is sharp, or has little loss, is the plasmon at 11.83 eV.", "Up to 8 eV, the mean ε₂ of the transitions between bands has a local peak of 24 at 1.4 eV. It is already over 1 at 0.3 eV, the lowest energy that is looked at, so no onset is given. A clear window, in which it stays under 1 just above the plasmon, is looked for only where the plasmon lies under 5 eV.", "At 633 nm, by axis, ε is −5.2 + 14i across c and 7.3 + 12i along c. Depending on the polarisation, it reflects 57% across c and 40% along c, a contrast of 17 points.", "The absorption of a small sphere of it in water has no strong, clear peak between 0.5 and 5 eV, but rises to 65 μm² per μm³ by 5 eV. The sphere's plasmon needs ε₁ near −3.5 and a small ε₂.", "From 1.42 eV to 2.45 eV, ε₁ is negative for one polarisation and positive for another, and that is the widest of several such stretches. But to count as hyperbolic it has to be larger in size than ε₂ in both, and no such range is 0.05 eV wide. Within that stretch it comes nearest at 1.72 eV, where ε is −7.4 + 20i across c and 7.3 + 12i along c."]}, "run_times": {"this_property": ["r²SCAN single point with independent-particle optics (10 atoms, 288 k-points, 144-point k-mesh for the optics, 160 bands, k·p interpolation between the k-points): 2.1 min on 4 vCPUs (AMD EPYC)."]}}